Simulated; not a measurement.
{"material": "In(101) on Mo-ended SrMoO₃(001) (cubic perovskite structure)", "family": "metal films on metallic oxides", "design": {"metal": "In(101)", "substrate": "SrMoO3(001):Mo"}, "interface": "In(101) on Mo-ended SrMoO₃(001) (cubic perovskite structure)", "metal_structure": "body-centred tetragonal", "model": "A clean film on a clean face, at 0 K. It is strained to a common cell with at least six of its atoms to a layer, and never to a smaller one or a multiple of that, even where the two lattices match, so it usually meets the face at many different sites. The work of adhesion is the work to part them, or twice the metal's surface energy if that is less. The contact angle follows from it by the Young–Dupré equation.", "method": "r²SCAN+rVV10 with PAW at 450 eV, in the DFT code. The learned potential PET-MAD searched for the face's reconstruction and the film's placing, and DFT relaxed the lowest that it found, with the ceramic's lower half held and the film's outer layers rigid. There is no dipole correction. Each material's crystal and surface energy, and an insulator's band edges, were calculated once beforehand, and aren't among this design's timed runs.", "check_against_measurements": {"summary": "No measurement of wetting was found for these crystals, so the values are unchecked. On insulating oxides and halides, the same method's changes were 0.73 J/m² off, against 0.84 for predicting none.", "properties": {}}, "warnings": ["This face's ending names its highest atoms, or an ionic crystal's highest cation, which needn't make up its whole outer plane."], "caution": "Some of these results are doubtful; see the notes after them.", "work_of_adhesion_J_per_m2": 1.03, "work_to_part_J_per_m2": 1.14, "work_to_part_before_sides_relax_J_per_m2": 1.48, "work_to_part_by_PET_MAD_J_per_m2": 0.84, "contact_angle_degrees": 0, "metal_surface_energy_J_per_m2": 0.52, "ceramic_surface_energy_mean_of_both_faces_J_per_m2": 1.56, "first_layer_above_highest_ceramic_atom_angstrom": 2.47, "first_layer_to_nearest_ceramic_atom": {"In–Sr": {"least_angstrom": 4.53, "mean_angstrom": 4.67}, "In–O": {"least_angstrom": 2.52, "mean_angstrom": 2.67}, "In–Mo": {"least_angstrom": 2.94, "mean_angstrom": 3.0}}, "in_the_top_angstrom_of_a_cell_of_the_bare_face": "2 O and 1 Mo", "area_angstrom2": 78.4, "film_principal_strains": [0.0642, -0.03], "angle_as_laid_between_film_shortest_in_plane_bond_and_face_shortest_repeat_degrees": 18.4, "k_mesh": [3, 3, 1], "crystals": ["SrMoO₃ is indexed in Pm-3m, with a = 3.961 Å, as DFT relaxed it. It started from the Materials Project's entry mp-18747, which PET-MAD relaxed first."], "structure_relaxed_by_PET_MAD": {"cell_angstrom": [[3.961, 7.922, 0.0], [-7.922, 3.961, 0.0], [0.0, 0.0, 31.585]], "elements": ["Sr", "Sr", "Sr", "Sr", "Sr", "O", "O", "O", "O", "O", "Mo", "Mo", "Mo", "Mo", "Mo", "O", "O", "O", "O", "O", "O", "O", "O", "O", "O", "Sr", "Sr", "Sr", "Sr", "Sr", "O", "O", "O", "O", "O", "Mo", "Mo", "Mo", "Mo", "Mo", "O", "O", "O", "O", "O", "O", "O", "O", "O", "O", "Sr", "Sr", "Sr", "Sr", "Sr", "O", "O", "O", "O", "O", "Mo", "Mo", "Mo", "Mo", "Mo", "O", "O", "O", "O", "O", "O", "O", "O", "O", "O", "In", "In", "In", "In", "In", "In", "In", "In", "In", "In", "In", "In", "In", "In", "In", "In", "In", "In", "In", "In", "In", "In", "In", "In", "In", "In", "In", "In", "In", "In", "In", "In"], "positions_angstrom": [[-1.969, 5.946, 5.728], [-1.969, 9.906, 5.728], [-5.93, 5.946, 5.728], [1.992, 5.946, 5.728], [-1.969, 1.985, 5.728], [-3.965, 3.96, 5.5], [-3.965, 7.921, 5.5], [3.957, 7.921, 5.5], [-0.004, 3.96, 5.5], [-0.004, 7.921, 5.5], [-3.962, 3.962, 7.504], [-3.962, 7.923, 7.504], [-0.0, 0.001, 7.504], [-0.0, 3.962, 7.504], [-0.0, 7.923, 7.504], [-1.981, 3.962, 7.519], [-1.981, 7.923, 7.519], [-5.942, 3.962, 7.519], [1.98, 3.962, 7.519], [1.98, 7.923, 7.519], [-3.961, 5.942, 7.52], [-3.961, 9.903, 7.52], [0.0, 1.981, 7.52], [0.0, 5.942, 7.52], [-3.96, 1.981, 7.52], [-1.98, 5.941, 9.514], [-1.98, 9.902, 9.514], [-5.941, 5.942, 9.514], [1.98, 5.941, 9.514], [-1.98, 1.98, 9.514], [-3.961, 3.961, 9.514], [-3.961, 7.922, 9.514], [0.0, 0.0, 9.514], [-0.0, 3.961, 9.514], [-0.0, 7.922, 9.514], [-3.958, 3.96, 11.48], [-3.966, 7.923, 11.48], [0.006, -0.004, 11.479], [-0.003, 3.957, 11.479], [-0.001, 7.922, 11.479], [-1.981, 3.961, 11.456], [-1.983, 7.922, 11.466], [-5.935, 3.959, 11.459], [1.976, 3.961, 11.458], [1.985, 7.919, 11.472], [-3.959, 5.941, 11.472], [-3.956, 9.902, 11.453], [0.001, 1.975, 11.458], [0.003, 5.939, 11.468], [-3.957, 1.98, 11.453], [-2.006, 5.943, 13.612], [-1.969, 9.913, 13.596], [-5.934, 5.934, 13.631], [1.97, 5.939, 13.602], [-1.956, 1.972, 13.61], [-3.951, 3.952, 13.461], [-3.997, 7.948, 13.455], [-7.877, 3.943, 13.459], [-0.022, 3.931, 13.449], [-0.003, 7.942, 13.448], [-3.933, 3.944, 15.505], [-3.996, 7.962, 15.474], [-7.872, 3.935, 15.49], [-0.021, 3.96, 15.482], [0.001, 7.934, 15.45], [-1.976, 3.955, 15.437], [-1.994, 7.963, 15.346], [-5.903, 3.942, 15.434], [-5.97, 7.942, 15.404], [1.998, 7.904, 15.344], [-3.959, 5.966, 15.366], [-3.959, 9.906, 15.411], [0.024, 1.954, 15.39], [-0.022, 5.961, 15.332], [-3.933, 1.959, 15.39], [-3.499, 2.559, 18.076], [-1.909, 8.206, 17.895], [-3.977, 5.723, 17.908], [-2.867, 11.204, 18.149], [-5.178, 8.585, 18.125], [-7.976, 6.316, 17.984], [-6.007, 11.71, 17.871], [-0.368, 5.592, 17.914], [-0.614, 8.692, 20.753], [-3.054, 6.069, 20.78], [-5.571, 3.767, 20.801], [-3.974, 9.091, 20.82], [-6.471, 6.709, 20.636], [-5.128, 11.992, 20.838], [-7.62, 9.635, 20.85], [-2.013, 3.112, 20.731], [1.125, 9.162, 23.386], [-1.35, 6.686, 23.386], [-3.826, 4.211, 23.386], [-2.34, 9.657, 23.386], [-4.816, 7.181, 23.386], [-7.292, 4.706, 23.386], [-5.806, 10.152, 23.386], [-8.282, 7.676, 23.386], [-0.552, 10.253, 26.085], [-3.028, 7.777, 26.085], [-5.504, 5.302, 26.085], [-4.018, 10.748, 26.085], [-6.494, 8.273, 26.085], [-8.97, 5.797, 26.085], [0.438, 7.282, 26.085], [-2.038, 4.807, 26.085]]}, "structure_relaxed_by_DFT": {"cell_angstrom": [[3.961, 7.922, 0.0], [-7.922, 3.961, 0.0], [0.0, 0.0, 31.585]], "elements": ["Sr", "Sr", "Sr", "Sr", "Sr", "O", "O", "O", "O", "O", "Mo", "Mo", "Mo", "Mo", "Mo", "O", "O", "O", "O", "O", "O", "O", "O", "O", "O", "Sr", "Sr", "Sr", "Sr", "Sr", "O", "O", "O", "O", "O", "Mo", "Mo", "Mo", "Mo", "Mo", "O", "O", "O", "O", "O", "O", "O", "O", "O", "O", "Sr", "Sr", "Sr", "Sr", "Sr", "O", "O", "O", "O", "O", "Mo", "Mo", "Mo", "Mo", "Mo", "O", "O", "O", "O", "O", "O", "O", "O", "O", "O", "In", "In", "In", "In", "In", "In", "In", "In", "In", "In", "In", "In", "In", "In", "In", "In", "In", "In", "In", "In", "In", "In", "In", "In", "In", "In", "In", "In", "In", "In", "In", "In"], "positions_angstrom": [[-1.969, 5.946, 5.728], [-1.969, 9.906, 5.728], [-5.93, 5.946, 5.728], [1.992, 5.946, 5.728], [-1.969, 1.985, 5.728], [-3.965, 3.96, 5.5], [-3.965, 7.921, 5.5], [3.957, 7.921, 5.5], [-0.004, 3.96, 5.5], [-0.004, 7.921, 5.5], [-3.962, 3.962, 7.504], [-3.962, 7.923, 7.504], [-0.0, 0.001, 7.504], [-0.0, 3.962, 7.504], [-0.0, 7.923, 7.504], [-1.981, 3.962, 7.519], [-1.981, 7.923, 7.519], [-5.942, 3.962, 7.519], [1.98, 3.962, 7.519], [1.98, 7.923, 7.519], [-3.961, 5.942, 7.52], [-3.961, 9.903, 7.52], [0.0, 1.981, 7.52], [0.0, 5.942, 7.52], [-3.96, 1.981, 7.52], [-1.98, 5.941, 9.514], [-1.98, 9.902, 9.514], [-5.941, 5.942, 9.514], [1.98, 5.941, 9.514], [-1.98, 1.98, 9.514], [-3.961, 3.961, 9.514], [-3.961, 7.922, 9.514], [0.0, 0.0, 9.514], [0.0, 3.961, 9.514], [0.0, 7.922, 9.514], [-3.956, 3.954, 11.463], [-3.968, 7.923, 11.46], [0.008, -0.01, 11.459], [-0.005, 3.956, 11.463], [0.001, 7.917, 11.453], [-1.98, 3.958, 11.434], [-1.984, 7.916, 11.453], [-5.935, 3.956, 11.441], [1.975, 3.955, 11.442], [1.985, 7.916, 11.455], [-3.96, 5.939, 11.468], [-3.961, 9.899, 11.417], [-0.002, 1.972, 11.46], [0.002, 5.938, 11.445], [-3.962, 1.974, 11.437], [-2.001, 5.928, 13.567], [-1.977, 9.893, 13.558], [-5.944, 5.931, 13.585], [1.974, 5.928, 13.563], [-1.967, 1.964, 13.571], [-3.931, 3.916, 13.416], [-4.005, 7.983, 13.412], [-7.873, 3.892, 13.414], [-0.026, 3.954, 13.415], [-0.006, 7.921, 13.41], [-3.959, 3.925, 15.448], [-3.987, 7.941, 15.44], [-7.896, 3.923, 15.444], [-0.026, 3.948, 15.445], [-0.007, 7.913, 15.413], [-1.988, 3.935, 15.384], [-1.994, 7.931, 15.321], [-5.907, 3.93, 15.368], [-5.981, 7.925, 15.363], [1.99, 7.889, 15.303], [-3.959, 5.954, 15.265], [-3.964, 9.89, 15.408], [0.004, 1.934, 15.3], [-0.023, 5.956, 15.326], [-3.956, 1.931, 15.353], [-3.513, 2.467, 18.022], [-2.033, 8.264, 17.854], [-4.003, 5.705, 17.791], [-2.794, 11.274, 18.087], [-5.433, 8.512, 18.042], [-8.048, 6.262, 17.917], [-6.047, 11.58, 17.808], [-0.613, 5.552, 17.864], [-0.553, 8.792, 20.66], [-3.096, 6.068, 20.685], [-5.562, 3.883, 20.738], [-3.91, 9.075, 20.674], [-6.502, 6.823, 20.567], [-5.07, 11.997, 20.72], [-7.611, 9.764, 20.738], [-1.94, 3.17, 20.613], [1.139, 9.206, 23.256], [-1.336, 6.73, 23.256], [-3.812, 4.255, 23.256], [-2.327, 9.701, 23.256], [-4.802, 7.226, 23.256], [-7.278, 4.75, 23.256], [-5.793, 10.196, 23.256], [-8.268, 7.721, 23.256], [-0.539, 10.297, 25.955], [-3.014, 7.822, 25.955], [-5.49, 5.346, 25.955], [-4.004, 10.792, 25.955], [-6.48, 8.317, 25.955], [-8.956, 5.841, 25.955], [0.452, 7.326, 25.955], [-2.024, 4.851, 25.955]]}, "work_of_adhesion_is_capped": "The calculated work to part is larger than the metal's own work of cohesion, so the work of adhesion is the latter. The work to part is the interface's, and a margin of under about 0.1 J/m² doesn't settle which would break first.", "notes_on_the_results": {"known_limit": "There is no Hubbard U, and no spin unless the metal is a magnet, so the oxide's metal ions at the cut face may be poorly described. "}, "run_times": ["search of a film's placings with PET-MAD (107 atoms): 76 s on 16 vCPUs (AMD EPYC).", "r²SCAN+rVV10 relaxation of a slab, 5 runs (32 to 107 atoms): 21 to 196 s each on 16 vCPUs (AMD EPYC, Intel Xeon)."]}